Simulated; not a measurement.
{"material": "amorphous Al₉₅Ta₅ oxide", "nominal_atomic_percent": {"Al": 37.25, "O": 60.78, "Ta": 1.96}, "how_its_cells_were_made": "The learned potential PET-MAD-S 1.6 cooled 6 melts of about 102 atoms (starting temperature 3200 to 3500 K) at 69 to 78 K/ps, with its pressure corrected to DFT's, to 45% of their starting temperature, and then to 300 K in a few ps. VASP, in r²SCAN+rVV10 without spin, then relaxed each glass's atoms and volume at 0 K. Springs kept the hot anions from pairing. So fast a quench leaves more disorder than a real glass has, and the composition may really crystallise or unmix.", "cell": "Number 6 of 6. One cell's values scatter about the glass's.", "atoms_in_the_cell": {"Al": 38, "O": 62, "Ta": 2}, "structure": {"method": "A learned potential's quench, last relaxed in r²SCAN+rVV10 by our DFT code.", "cubic_cell_side_angstrom": 10.32, "positions_angstrom": {"Al": [[2.11, 2.84, 5.33], [8.65, 3.69, 1.71], [5.04, 6.93, 10.02], [6.71, 6.59, 7.33], [10.15, 2.29, 6.93], [8.88, 6.77, 2.33], [3.96, 0.02, 7.63], [0.26, 2.15, 10.06], [10.25, 7.14, 0.15], [7.3, 3.75, 6.67], [0.66, 1.81, 2.35], [3.64, 7.73, 2.43], [10.11, 5.0, 5.57], [6.11, 0.91, 5.69], [1.06, 10.06, 6.87], [4.84, 9.55, 0.31], [3.77, 4.85, 0.8], [6.27, 2.97, 3.71], [6.68, 1.12, 8.74], [6.67, 4.09, 9.52], [0.77, 7.38, 4.42], [4.47, 5.09, 5.16], [7.47, 1.28, 1.14], [4.59, 2.98, 7.39], [3.42, 3.11, 2.92], [6.41, 8.25, 4.37], [2.19, 8.64, 9.24], [9.13, 9.56, 3.36], [9.2, 4.68, 8.93], [3.41, 8.34, 4.9], [3.78, 7.29, 7.32], [0.91, 4.91, 2.52], [7.67, 9.0, 0.58], [0.47, 6.92, 7.56], [4.74, 2.03, 0.13], [7.3, 5.7, 4.2], [1.74, 0.27, 4.33], [4.7, 0.21, 3.04]], "O": [[1.39, 9.0, 5.36], [4.8, 7.84, 3.79], [2.3, 10.08, 8.17], [4.8, 1.98, 3.54], [5.81, 4.7, 3.94], [6.5, 2.36, 10.21], [7.39, 2.59, 2.42], [2.53, 4.52, 2.1], [6.01, 10.06, 4.35], [8.28, 4.82, 5.48], [1.75, 1.14, 5.9], [5.41, 5.12, 10.18], [1.03, 8.42, 0.1], [3.88, 9.36, 1.78], [0.08, 6.04, 1.49], [2.07, 2.01, 3.52], [10.27, 3.42, 2.46], [10.28, 8.77, 7.64], [0.65, 5.56, 4.11], [8.9, 3.3, 7.64], [2.79, 5.13, 9.63], [8.32, 9.21, 5.0], [8.68, 7.65, 0.77], [0.16, 0.4, 3.39], [3.37, 10.03, 4.15], [10.14, 6.83, 5.93], [2.87, 3.4, 6.88], [6.37, 2.76, 7.96], [7.68, 7.98, 7.78], [6.1, 8.27, 0.33], [0.91, 2.08, 8.36], [0.35, 3.93, 9.75], [3.84, 2.78, 9.04], [8.01, 10.01, 2.05], [4.28, 3.18, 1.34], [7.4, 7.31, 3.28], [6.54, 6.87, 5.59], [7.41, 5.14, 8.1], [9.72, 0.61, 6.75], [5.52, 0.66, 1.32], [6.92, 2.43, 5.3], [0.38, 3.27, 5.56], [2.14, 7.37, 7.97], [0.87, 5.03, 7.35], [7.65, 0.11, 9.85], [9.89, 7.99, 3.25], [5.2, 6.79, 8.2], [2.33, 7.56, 3.57], [3.88, 8.42, 9.58], [9.83, 6.37, 8.95], [8.29, 5.13, 2.76], [5.38, 4.37, 6.51], [1.47, 1.57, 0.83], [4.03, 6.59, 1.2], [4.63, 1.31, 6.61], [4.12, 8.89, 6.58], [9.13, 1.97, 0.74], [3.6, 6.54, 5.75], [4.97, 0.42, 9.15], [8.2, 4.39, 0.07], [3.3, 3.94, 4.51], [7.06, 0.27, 7.14]], "Ta": [[1.95, 3.92, 8.53], [8.56, 9.3, 6.85]]}}, "density": {"method": "The volume that VASP's r²SCAN+rVV10 gave after the learned potential's quench.", "known_error": "It was 4% from the measured density (root mean square) in 45 oxide glasses and dense films.", "g_per_cm3": 3.59}, "thermal_conductivity": {"method": "Calculated by the harmonic theory of Allen and Feldman, in r²SCAN+rVV10 without spin, by our plane-wave PAW DFT code. That relaxed the cell's atoms again at its volume, to 0.003 eV/Å, and found its force constants by perturbation theory, at 500 eV and Γ. They were interpolated to 4×4×4 wavevectors, with the long-ranged forces of the Born charges. A mode's diffusivity sums its couplings to the others by the heat flux, and we gave that sum's delta function a Gaussian's standard deviation of 1.5 meV, which is four spacings of the lower half of the modes. The modes have Bose–Einstein statistics, and the structure is frozen at every temperature. Anharmonicity, the long free paths of sound waves, any electrons' heat and a film's interfaces are left out.", "known_error": "It usually reads low, and it failed its check on films. For about 55 bulk oxide glasses at room temperature, it gave a median 0.8 of the measured value, and 0.65 to 1.1 for eight in ten. About a quarter of those were measured as diffusivities, which we multiplied by our own heat capacities. For 19 oxide and nitride films the median was 0.8 too, but that range was 0.5 to 1.6, and it predicted the changes between one laboratory's films no better than assuming none. In–Zn and In–Ga–Zn oxides read 0.45 to 0.75, and no oxide of Hf or Zr could be checked. Other temperatures are nearly unchecked, and the cold values can be much lower still, as Si₃N₄'s was at 100 K.", "cautions": ["Some of these results are doubtful; see the notes after them."], "at_300_k_w_per_m_k": 1.42, "along_x_y_and_z_at_300_k_w_per_m_k": [1.34, 1.51, 1.42], "by_temperature_w_per_m_k": {"100 K": 0.498, "150 K": 0.822, "200 K": 1.08, "250 K": 1.28, "300 K": 1.42, "400 K": 1.61, "500 K": 1.71, "600 K": 1.78}, "notes_on_the_results": {"cautions": ["In this cell, halving or doubling the Gaussian changes the value at 100 K by 10%."]}}, "dielectric_response": {"method": "Perturbation theory in r²SCAN+rVV10 by our DFT code, on a shifted 2×2×2 mesh, with the ions' part from the harmonic modes at Γ. One soft mode can dominate that part in a cell.", "known_error": "These weren't themselves checked against measurements. In 356 oxide cells both constants were a median 2% above those of a method in VASP, whose static constant erred by about 25% against measured oxides. That one was 1.6 to 1.8 times too high for five of nine films with much La or Zr, and only 0.4 to 0.6 of the four highest measured constants, those of Nb₂O₅, SrTa₂O₆, LaLuO₃ and a bismuth borate.", "electronic_dielectric_constant": 2.92, "static_dielectric_constant": 8.46, "mean_born_charges_e": {"Al": 2.8, "O": -1.88, "Ta": 4.86}}, "run_times": ["r²SCAN+rVV10 relaxation, perturbation theory with a field and Allen–Feldman sums in our DFT code (102 atoms): 378 s on 16 vCPUs (AMD EPYC)."]}